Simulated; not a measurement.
{"formula": "Ag3Au6Zn", "space_group": "P2_1/m", "property": "relaxed structure and formation energy", "method": {"name": "r²SCAN", "program": "dft", "known_error": "On alloys and other crystals with few anions or none in our tests, it missed measured formation enthalpies by 0.05 eV per atom and volumes by 1.5% on average. Its competing phases and elements may have used any of our builds. Put on one zero, their energies agreed within 0.13 meV per atom in nine of ten, but about one magnetic run in fifty ended in another state."}, "notes": ["A learned potential took the relaxation's first steps, and DFT finished it. No distortion of lower symmetry was looked for, except any that an order of spins or orbitals brings, so the crystal may be unstable against one.", "The values with spin–orbit coupling rest on a further run, with no atom moved. All the others leave it out.", "The hull is built from a list of measured and predicted phases of these elements, in the same method. Most of those were relaxed by a learned potential and then loosely by DFT, which in a few left the potential's cell as it was.", "In our tests the cohesive energies of 22 transition metals missed by 0.4 eV per atom on average, and a compound carries its elements' errors in proportion.", "The states at the Fermi level are averaged over about 0.1 eV.", "A label such as Ag1 counts that element's sites, in the structure's order.", "The formation energy is relative to fcc Ag, fcc Au and hcp Zn.", "Our list of phases has no other structure of this formula, so none was compared."], "structure": {"cell": {"a": 9.161, "b": 4.104, "c": 9.1, "beta": 90.99}, "sites": [["Ag", "2e", 0.0113, 0.25, 0.2508], ["Ag", "2e", 0.4018, 0.25, 0.0518], ["Ag", "2e", 0.7921, 0.25, 0.8469], ["Au", "2e", 0.0986, 0.25, 0.9507], ["Au", "2e", 0.1923, 0.25, 0.6526], ["Au", "2e", 0.3199, 0.25, 0.3667], ["Au", "2e", 0.4936, 0.25, 0.7344], ["Au", "2e", 0.7004, 0.25, 0.1505], ["Au", "2e", 0.8927, 0.25, 0.5492], ["Zn", "2e", 0.6121, 0.25, 0.4427]], "relaxed_in": "r²SCAN", "before_relaxation": {"source": "a calculated one from the Alexandria database", "space_group": "P2_1/m", "cell": {"a": 9.342, "b": 4.011, "c": 9.424, "beta": 90.8}, "sites": [["Ag", "2e", 0.0081, 0.25, 0.2497], ["Ag", "2e", 0.4018, 0.25, 0.0533], ["Ag", "2e", 0.7934, 0.25, 0.8453], ["Au", "2e", 0.0993, 0.25, 0.9508], ["Au", "2e", 0.1961, 0.25, 0.6526], ["Au", "2e", 0.3162, 0.25, 0.3669], ["Au", "2e", 0.4952, 0.25, 0.7369], ["Au", "2e", 0.6997, 0.25, 0.148], ["Au", "2e", 0.8959, 0.25, 0.5496], ["Zn", "2e", 0.6114, 0.25, 0.4416]]}}, "values": {"formation_energy_eV_per_atom": -0.099, "energy_above_hull_meV_per_atom": 7, "cohesive_energy_eV_per_atom": 3.16, "band_gap_eV": 0.0, "states_at_fermi_level_per_eV_per_atom": 0.28, "unenhanced_sommerfeld_coefficient_mJ_per_K2_per_mol_of_atoms": 0.67, "density_g_per_cm3": 15.25, "volume_Å3_per_atom": 17.1, "magnetic_order": "none", "formation_energy_with_spin_orbit_eV_per_atom": -0.101, "band_gap_with_spin_orbit_eV": 0.0, "states_at_fermi_level_with_spin_orbit_per_eV_per_atom": 0.29, "dimensions_of_bonding": 3, "is_polar": false, "nearest_neighbours_Å": {"Au–Zn": 2.73, "Au–Au": 2.83, "Ag–Au": 2.86}, "neighbours": {"Ag1": "10 Au at 2.86 to 3.00 Å and 2 Ag at 2.88 Å [cuboctahedron]", "Ag2 and Ag3": "8 Au at 2.86 to 3.02 Å and 4 Ag at 2.88 to 2.90 Å [cuboctahedron]", "Au1": "7 Ag at 2.86 to 2.95 Å and 5 Au (1 at 2.86, 2 at 2.89 and 2 at 2.92 Å) [cuboctahedron]", "Au2": "8 Au at 2.85 to 2.89 Å, 2 Zn at 2.87 Å and 2 Ag at 2.92 Å [cuboctahedron]", "Au3": "3 Zn at 2.75 Å, 5 Au (2 at 2.83, 1 at 2.87 and 2 at 2.94 Å) and 4 Ag (1 at 2.97 and 3 at 3.00 Å) [cuboctahedron]", "Au4": "3 Zn (2 at 2.77 and 1 at 2.88 Å), 5 Au (2 at 2.83, 1 at 2.85 and 2 at 2.92 Å) and 4 Ag (1 at 2.90, 2 at 2.98 and 1 at 3.02 Å) [cuboctahedron]", "Au5": "1 Zn at 2.79 Å, 5 Ag (1 at 2.86, 3 at 2.90 and 1 at 2.98 Å) and 6 Au (2 at 2.89 and 4 at 2.92 Å) [cuboctahedron]", "Au6": "1 Zn at 2.73 Å, 7 Au at 2.85 to 2.99 Å and 4 Ag (2 at 2.87, 1 at 2.88 and 1 at 2.94 Å) [cuboctahedron]", "Zn": "10 Au at 2.73 to 2.88 Å and 2 Zn at 3.10 Å [cuboctahedron]"}, "lowest_mixture_of_other_formulas": [{"formula": "AgAu", "space_group": "P4/mmm", "share_of_atoms": 0.6, "formation_energy_eV_per_atom": -0.079, "structure_is_by_analogy": true}, {"formula": "Au3Zn", "space_group": "Cmce", "share_of_atoms": 0.4, "formation_energy_eV_per_atom": -0.149, "structure_is_from": "the Materials Project"}], "energy_above_that_mixture_meV_per_atom": 7}, "notes_on_the_results": {"notes": ["The relaxed crystal is itself among the listed phases, one from Alexandria.", "No lower state came from starting with parallel spins."]}, "run_times": {"relaxation_and_ground_state": ["The learned potential PET-MAD, first guess at the structure, which DFT may not use (20 atoms): 13 s on 4 vCPUs (AMD EPYC).", "r²SCAN single point (20 atoms, 36 k-points, spin-polarised): 59 s on 4 vCPUs (Intel Xeon).", "r²SCAN single point, 4 runs (20 atoms): from 11 s (90 k-points, spin-polarised, light settings) to 75 s (256 k-points) on 16 vCPUs, summing to 1.9 min.", "r²SCAN relaxation, 2 runs (20 atoms): 26 s (108 k-points, 6 steps) and 97 s (256 k-points, 4 steps) on 16 vCPUs (Intel Xeon).", "r²SCAN single point with band energies (20 atoms, 126 k-points, bands at 192 k-points): 56 s on 16 vCPUs (Intel Xeon).", "r²SCAN single point with density of states (20 atoms, 72 k-points, 576-point k-mesh for the density of states): 23 s on 16 vCPUs (AMD EPYC).", "r²SCAN+SOC single point with density of states (20 atoms, 72 k-points, 576-point k-mesh for the density of states): 2.6 min on 16 vCPUs (Intel Xeon).", "Together these used 2.2 vCPU-hours."]}}